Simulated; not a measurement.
{"formula": "Ca2CuO3", "space_group": "Immm", "property": "orbital make-up of the electronic states", "method": {"name": "r²SCAN, with Löwdin's projections of the states", "program": "our DFT code", "known_error": "In our tests on 61 crystals, our DFT code and VASP agreed within 0.05 eV on a centre and 1 point on a share nine times in ten, but another choice of orbitals often changes a share by 10 to 60% of itself, and typically moves a centre by 0.1 eV, or by 0.3 for an early metal's d and 0.7 for a metal's p."}, "notes": ["Our DFT code projects the states on free atoms' orbitals, made orthogonal by Löwdin's method, and our own script averages over energy, so counts and shares are approximate.", "A shell's centre is the mean energy of the middle 80% of its filled states, over all its element's atoms, and its marks are the means around their 10% and 90% points. Its count includes its share of the bonds, so a formally empty shell has one too.", "What a shell has below the lowest energy that is counted, as in the 2s bands of N, O and F, is left out, so its count can be short.", "Energies are from the valence-band top, and states are counted down to −12 eV. A shell may have gaps between its marks, so its centre is a mean and needn't be a level. Weight in a distant band can pull a mark far out, and the centre too.", "The shares of the highest filled and the lowest empty state are means over any states that are degenerate with them. Those within 0.3 eV can differ, since a flatter band nearby can outweigh that state.", "The rest of the states lies in shells that aren't named, such as most elements' outer s, or in no orbital, as between the atoms. Most metals' empty p shells aren't projected on, so their neighbours' counts and shares take in part of that weight.", "The empty d shell of Ca is projected on for the shares, and not for the counts.", "The d shell of Ca is wide enough to take in part of the neighbours' states, so its weight in the filled states can be too high.", "The remaining notes are on the crystal's structure and ground state.", "r²SCAN can choose the wrong magnetic order, or give one to a crystal that really has none."], "caution": "The crystal's structure or ground state is in some doubt; see the notes after the results.", "structure": {"cell": {"a": 3.248, "b": 3.774, "c": 12.141}, "sites": [["Ca", "4i", 0, 0, 0.3504], ["Cu", "2a", 0, 0, 0], ["O", "2d", 0.5, 0, 0.5], ["O", "4i", 0, 0, 0.1604]], "relaxed_in": "r²SCAN", "starting_structure": "a measured one from the Crystallography Open Database"}, "values": {"filled_shells": {"Cu 3d": {"electrons_per_atom": 9.3, "centre_eV": -3.13, "lower_mark_eV": -5.1, "upper_mark_eV": -1.3}, "O 2p": {"electrons_per_atom": 5.3, "centre_eV": -3.1, "lower_mark_eV": -5.3, "upper_mark_eV": -1.4}}, "shares_within_0.3_eV_of_the_valence_band_top_percent": {"O 2p": 54, "Cu 3d": 38, "Ca 3d": 3, "the rest": 6}, "shares_within_0.3_eV_of_the_conduction_band_bottom_percent": {"Cu 3d": 51, "O 2p": 40, "Ca 3d": 3, "the rest": 6}, "shares_of_the_highest_filled_state_percent": {"O 2p": 58, "Cu 3d": 35, "Ca 3d": 2, "the rest": 5}, "shares_of_the_lowest_empty_state_percent": {"Cu 3d": 55, "O 2p": 36, "Ca 3d": 3, "the rest": 6}}, "ground_state": {"method": "r²SCAN", "program": "our DFT code", "energy_above_hull_meV_per_atom": 0, "magnetic_order": "antiferromagnetic"}, "notes_on_the_results": {"notes": ["The remaining notes are on the crystal's structure and ground state.", "Without a U, the gap in r²SCAN of a compound with moments on an open d shell can be several times too narrow."]}, "run_times": {"this_property": ["Our DFT code, r²SCAN single point with density of states, 2 runs (12 atoms, 180 k-points, 1,584-point k-mesh for the density of states, spin-polarised): 31 to 52 s each on 16 vCPUs (AMD EPYC).", "Of these, the runs added for the analysis of the shells used 8.3 vCPU-minutes.", "Of these, the runs added for the analysis of the band edges used 14 vCPU-minutes."]}}